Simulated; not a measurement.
{"formula": "Hf2Ir3In2", "space_group": "R-3m", "property": "relaxed structure and formation energy", "method": {"name": "r²SCAN", "program": "dft", "known_error": "On alloys and other crystals with few anions or none in our tests, it missed measured formation enthalpies by 0.05 eV per atom and volumes by 1.5% on average. Its competing phases and elements may have used any of our builds. Put on one zero, their energies agreed within 0.13 meV per atom in nine of ten, but about one magnetic run in fifty ended in another state."}, "notes": ["A learned potential took the relaxation's first steps, and DFT finished it. No distortion of lower symmetry was looked for, except any that an order of spins or orbitals brings, so the crystal may be unstable against one.", "The values with spin–orbit coupling rest on a further run, with no atom moved. All the others leave it out.", "The hull is built from a list of measured and predicted phases of these elements, in the same method. Most of those were relaxed by a learned potential and then loosely by DFT, which in a few left the potential's cell as it was.", "In our tests the cohesive energies of 22 transition metals missed by 0.4 eV per atom on average, and a compound carries its elements' errors in proportion.", "The states at the Fermi level are averaged over about 0.1 eV.", "A label such as Ir1 counts that element's sites, in the structure's order.", "The formation energy is relative to hcp Hf, fcc Ir and tetragonal In.", "Our list of phases has no other structure of this formula, so none was compared."], "values": {"formation_energy_eV_per_atom": -0.774, "energy_above_hull_meV_per_atom": 0, "cohesive_energy_eV_per_atom": 6.33, "band_gap_eV": 0.0, "states_at_fermi_level_per_eV_per_atom": 0.25, "unenhanced_sommerfeld_coefficient_mJ_per_K2_per_mol_of_atoms": 0.59, "density_g_per_cm3": 14.66, "volume_Å3_per_atom": 18.82, "magnetic_order": "none", "formation_energy_with_spin_orbit_eV_per_atom": -0.769, "band_gap_with_spin_orbit_eV": 0.0, "states_at_fermi_level_with_spin_orbit_per_eV_per_atom": 0.26, "dimensions_of_bonding": 3, "is_polar": false, "nearest_neighbours_Å": {"Hf–Ir": 2.71, "Ir–In": 2.78}, "neighbours": {"Hf": "7 Ir (4 at 2.71 and 3 at 2.84 Å), 3 In at 3.19 Å and 3 Hf at 3.37 Å", "Ir1": "6 Hf at 2.84 Å, 2 In at 2.84 Å and 6 Ir at 3.12 Å", "Ir2": "4 Hf at 2.71 Å, 4 In (1 at 2.78 and 3 at 2.89 Å) and 3 Ir at 3.12 Å", "In": "5 Ir (1 at 2.78, 1 at 2.84 and 3 at 2.89 Å), 3 In at 3.09 Å and 3 Hf at 3.19 Å"}, "lowest_mixture_of_other_formulas": [{"formula": "HfIr", "space_group": "Cmcm", "share_of_atoms": 0.429, "formation_energy_eV_per_atom": -1.053, "structure_is_by_analogy": true}, {"formula": "IrIn3", "space_group": "Pnma", "share_of_atoms": 0.286, "formation_energy_eV_per_atom": -0.269, "structure_is_from": "the Materials Project"}, {"formula": "Ir2HfIn", "space_group": "I4/mmm", "share_of_atoms": 0.286, "formation_energy_eV_per_atom": -0.76, "structure_is_from": "OQMD"}], "energy_above_that_mixture_meV_per_atom": -28}, "structure": {"cell": {"a": 4.57, "c": 21.852}, "sites": [["Hf", "6c", 0, 0, 0.3812], ["Ir", "3a", 0, 0, 0], ["Ir", "6c", 0, 0, 0.2571], ["In", "6c", 0, 0, 0.13]], "relaxed_in": "r²SCAN", "before_relaxation": {"source": "a guess, made by putting other elements into another crystal's structure, and relaxing or resizing it with learned potentials", "space_group": "R-3m", "cell": {"a": 4.571, "c": 21.954}, "sites": [["Hf", "6c", 0, 0, 0.3806], ["Ir", "3a", 0, 0, 0], ["Ir", "6c", 0, 0, 0.258], ["In", "6c", 0, 0, 0.1301]]}}, "notes_on_the_results": {"notes": ["The relaxed crystal is itself among the listed phases, one built by analogy with a form of Zr₂Ir₃In₂.", "No lower state came from starting with parallel or opposed spins."]}, "run_times": {"relaxation_and_ground_state": ["The learned potential PET-MAD, first guess at the structure, which DFT may not use (7 atoms): 16 s on 4 vCPUs (AMD EPYC).", "r²SCAN single point, 7 runs: from 8 s (7 atoms, 256 k-points, light settings) to 24 s (14 atoms, 128 k-points, spin-polarised, light settings) on 4 vCPUs (AMD EPYC), summing to 1.7 min.", "r²SCAN single point, 2 runs (14 atoms, 128 k-points, spin-polarised, light settings): 14 to 16 s each on 16 vCPUs (AMD EPYC).", "r²SCAN relaxation (7 atoms, 256 k-points, 5 steps): 14 s on 4 vCPUs (AMD EPYC).", "r²SCAN single point with band energies (7 atoms, 392 k-points, bands at 180 k-points): 24 s on 4 vCPUs (AMD EPYC).", "r²SCAN single point with density of states (7 atoms, 196 k-points, 1,568-point k-mesh for the density of states): 18 s on 4 vCPUs (AMD EPYC).", "r²SCAN+SOC single point with density of states (7 atoms, 196 k-points, 1,568-point k-mesh for the density of states): 20 s on 16 vCPUs (AMD EPYC).", "Together these used 25 vCPU-minutes."]}}